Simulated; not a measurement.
{"formula": "La2GaSiBr2", "space_group": "P3m1", "property": "relaxed structure and formation energy", "method": {"name": "r²SCAN+rVV10", "program": "dft", "known_error": "On layered crystals in our tests, it missed measured formation enthalpies by 0.08 eV per atom and volumes by 1.9% on average. Its competing phases and elements may have used any of our builds. Put on one zero, their energies agreed within 0.13 meV per atom in nine of ten, but about one magnetic run in fifty ended in another state."}, "notes": ["The hull is built from a list of measured and predicted phases of these elements, in the same method. Most of those were relaxed by a learned potential and then loosely by DFT, which in a few left the potential's cell as it was.", "The states at the Fermi level are averaged over about 0.1 eV.", "A label such as La1 counts that element's sites, in the structure's order.", "Our list of phases has no other structure of this formula, so none was compared."], "values": {"formation_energy_eV_per_atom": -1.499, "energy_above_hull_meV_per_atom": 5, "cohesive_energy_eV_per_atom": 4.71, "band_gap_eV": 0.0, "states_at_fermi_level_per_eV_per_atom": 0.22, "unenhanced_sommerfeld_coefficient_mJ_per_K2_per_mol_of_atoms": 0.52, "density_g_per_cm3": 5.28, "volume_Å3_per_atom": 28.06, "magnetic_order": "none", "dimensions_of_bonding": 2, "is_polar": true, "nearest_neighbours_Å": {"Ga–Si": 2.44, "La–Br": 3.07}, "neighbours": {"La1": "3 Br at 3.07 Å, 3 Ga at 3.11 Å and 3 Si at 3.36 Å", "La2": "3 Br at 3.07 Å, 3 Si at 3.12 Å and 3 Ga at 3.38 Å", "Ga": "3 Si at 2.44 Å and 6 La (3 at 3.11 and 3 at 3.38 Å)", "Si": "3 Ga at 2.44 Å and 6 La (3 at 3.12 and 3 at 3.36 Å)", "Br1": "3 La at 3.07 Å [BrLa₃ trigonal pyramid]", "Br2": "3 La at 3.07 Å [BrLa₃ trigonal pyramid]"}, "lowest_mixture_of_other_formulas": [{"formula": "La3Si3Br2", "space_group": "C2/m", "share_of_atoms": 0.364, "formation_energy_eV_per_atom": -1.349, "structure_is_by_analogy": true}, {"formula": "LaGaBr", "space_group": "R-3m", "share_of_atoms": 0.318, "formation_energy_eV_per_atom": -1.51, "structure_is_from": "Alexandria"}, {"formula": "LaBr3", "space_group": "P6_3/m", "share_of_atoms": 0.182, "formation_energy_eV_per_atom": -2.301, "structure_is_from": "the Materials Project"}, {"formula": "La3Ga4Si2", "space_group": "C2/m", "share_of_atoms": 0.136, "formation_energy_eV_per_atom": -0.84, "structure_is_from": "Alexandria"}], "energy_above_that_mixture_meV_per_atom": 5}, "structure": {"cell": {"a": 4.166, "c": 11.201}, "sites": [["La", "1a", 0, 0, 0], ["La", "1a", 0, 0, 0.3877], ["Ga", "1b", "1/3", "2/3", 0.1755], ["Si", "1c", "2/3", "1/3", 0.2101], ["Br", "1b", "1/3", "2/3", 0.5576], ["Br", "1c", "2/3", "1/3", 0.8291]], "relaxed_in": "r²SCAN+rVV10", "before_relaxation": {"source": "a calculated one from the Open Quantum Materials Database", "space_group": "P3m1", "cell": {"a": 4.208, "c": 11.795}, "sites": [["La", "1a", 0, 0, 0], ["La", "1a", 0, 0, 0.3667], ["Ga", "1b", "1/3", "2/3", 0.1643], ["Si", "1c", "2/3", "1/3", 0.2006], ["Br", "1b", "1/3", "2/3", 0.5273], ["Br", "1c", "2/3", "1/3", 0.8391]]}}, "notes_on_the_results": {"notes": ["DFT reaches this structure both by itself and after a learned potential has taken the relaxation's first steps. No distortion of lower symmetry was looked for, except any that an order of spins or orbitals brings, so the crystal may be unstable against one.", "Through its 3 Br, each La shares corners with 6 La (La–Br–La 85 to 86°). That count leaves out Ga and Si.", "The strongest bonds, judged by their lengths, form layers, and the shortest contact between those is Br–Br at 3.88 Å.", "The formation energy is relative to double hcp La, α-Ga, diamond Si and solid Br₂.", "No lower state came from starting with parallel spins. The first, coarse run had moments, which died in the relaxation."]}, "run_times": {"relaxation_and_ground_state": ["The learned potential PET-MAD, first guess at the structure, which DFT may not use (6 atoms): 13 s on 4 vCPUs (Intel Xeon).", "r²SCAN+rVV10 single point, 5 runs (6 atoms): from 12 s to 25 s (both of those: 72 k-points, spin-polarised) on 4 vCPUs (Intel Xeon), summing to 89 s.", "r²SCAN+rVV10 relaxation, 5 runs (6 atoms): from 11 s (144 k-points, spin-polarised, 5 steps) to 29 s (576 k-points, 5 steps) on 16 vCPUs (Intel Xeon), summing to 1.7 min.", "r²SCAN+rVV10 relaxation (6 atoms, 144 k-points, 4 steps): 19 s on 4 vCPUs (Intel Xeon).", "r²SCAN+rVV10 single point with band energies (6 atoms, 400 k-points, bands at 166 k-points): 8 s on 16 vCPUs (Intel Xeon).", "Together these used 37 vCPU-minutes."]}}